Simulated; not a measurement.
{"series": "Loss of an alkene from OtBu in M(NMe2)3(OtBu), in the gas", "what_changes": "the central atom, M", "about": "These values are gathered from the members' own records, and the series may have further members that aren't given here. A pair of members is compared in the methods that have both. The methods disagree on it if two put it in opposite orders, each by more than any stated margin, and it's otherwise too close to tell if one is within that margin. Signs are counted likewise. A percentage is null where the mean size is within the margin. Agreement between methods doesn't show that they're right.", "quantities": [{"quantity": "the reaction's enthalpy at 298 K, in kJ/mol", "methods_and_checks": ["Single points, in Gaussian bases, on PBE0-D3(BJ) structures, with shared vibrational and spin–orbit terms. CCSD(T) is in a triple-zeta basis, with MP2's correction to quadruple zeta. A member may never have been made. The check that follows covers only the members that are marked as within it. On 16 measured enthalpies of reductive elimination (of H2, CH4, SiH4 or a halogen, mostly from groups 13 and 14), ωB97M-V is off by a mean of 11 kJ/mol (3.7%), and passes the marks that were set beforehand."], "members": [{"member": "Ti(NMe2)3(OtBu)", "ωB97M-V": 75.0, "PBE0-D3(BJ)": 81.1, "r²SCAN-D4": 77.0, "ωB97M(2)": 80.7, "CCSD(T)": 79.1}, {"member": "Zr(NMe2)3(OtBu)", "ωB97M-V": 73.4, "PBE0-D3(BJ)": 79.8, "r²SCAN-D4": 75.7, "ωB97M(2)": 77.7, "CCSD(T)": 75.6}, {"member": "Hf(NMe2)3(OtBu)", "ωB97M-V": 73.1, "PBE0-D3(BJ)": 78.5, "r²SCAN-D4": 74.4, "ωB97M(2)": 78.2, "CCSD(T)": 74.7}, {"member": "Si(NMe2)3(OtBu)", "ωB97M-V": 64.7, "PBE0-D3(BJ)": 65.7, "r²SCAN-D4": 62.4, "ωB97M(2)": 63.6, "CCSD(T)": 60.2}], "agreement": {"margin": 4.0, "all methods": {"on_each_member's_sign": {"agree": 4, "disagree": 0}, "on_each_pair's_order": {"agree": 3, "disagree": 0, "too_close_to_tell": 3}}, "PBE0-D3(BJ) against ωB97M-V": {"on_each_member's_sign": {"agree": 4, "disagree": 0}, "on_each_pair's_order": {"agree": 3, "disagree": 0, "too_close_to_tell": 3}, "mean_difference": 4.72, "mean_absolute_difference_as_percent_of_the_mean_size": 6.6, "mean_absolute_difference_in_changes_between_members_as_percent_of_their_mean_size": 54.2}, "r²SCAN-D4 against ωB97M-V": {"on_each_member's_sign": {"agree": 4, "disagree": 0}, "on_each_pair's_order": {"agree": 3, "disagree": 0, "too_close_to_tell": 3}, "mean_difference": 0.825, "mean_absolute_difference_as_percent_of_the_mean_size": 2.8, "mean_absolute_difference_in_changes_between_members_as_percent_of_their_mean_size": 46.5}, "ωB97M(2) against ωB97M-V": {"on_each_member's_sign": {"agree": 4, "disagree": 0}, "on_each_pair's_order": {"agree": 3, "disagree": 0, "too_close_to_tell": 3}, "mean_difference": 3.5, "mean_absolute_difference_as_percent_of_the_mean_size": 5.7, "mean_absolute_difference_in_changes_between_members_as_percent_of_their_mean_size": 67.9}, "CCSD(T) against ωB97M-V": {"on_each_member's_sign": {"agree": 4, "disagree": 0}, "on_each_pair's_order": {"agree": 3, "disagree": 0, "too_close_to_tell": 3}, "mean_difference": 0.85, "mean_absolute_difference_as_percent_of_the_mean_size": 4.3, "mean_absolute_difference_in_changes_between_members_as_percent_of_their_mean_size": 84.6}}}, {"quantity": "the saddle point's enthalpy over the separate reactants at 298 K, in kJ/mol", "methods_and_checks": ["Single points, in Gaussian bases, on PBE0-D3(BJ) structures, with shared vibrational and spin–orbit terms. CCSD(T) is in a triple-zeta basis, with MP2's correction to quadruple zeta. A member may never have been made. The check that follows covers only the members that are marked as within it. A check on 9 measured activation energies (of β-hydride elimination from alkyls of B, Al and Ga, and of the decay of SiH4, Si2H6 and GeH4) missed its marks, as only 5 gave a saddle in PBE0. With ωB97M-V added for such saddles, 9 of the same cases give one, and ωB97M-V is off by a mean of 10 kJ/mol (6.3%), and most on Si2H6, whose saddle lies under its products. Its changes between like molecules are 83% off, and too few are clear for a verdict."], "members": [{"member": "Ti(NMe2)3(OtBu)", "note": "PBE0-D3(BJ) gave no saddle here that could be followed down to both sides, so for this barrier the structures and vibrations of the saddle and the reactants are ωB97M-V's.", "ωB97M-V": 245.7, "PBE0-D3(BJ)": 240.8, "r²SCAN-D4": 224.5, "ωB97M(2)": 246.0, "CCSD(T)": 256.0}, {"member": "Zr(NMe2)3(OtBu)", "ωB97M-V": 257.5, "PBE0-D3(BJ)": 249.2, "r²SCAN-D4": 233.1, "ωB97M(2)": 257.6, "CCSD(T)": 264.9}, {"member": "Hf(NMe2)3(OtBu)", "ωB97M-V": 256.7, "PBE0-D3(BJ)": 249.1, "r²SCAN-D4": 232.3, "ωB97M(2)": 257.1, "CCSD(T)": 264.7}, {"member": "Si(NMe2)3(OtBu)", "ωB97M-V": 238.5, "PBE0-D3(BJ)": 229.8, "r²SCAN-D4": 213.4, "ωB97M(2)": 240.7, "CCSD(T)": 246.3}], "agreement": {"margin": 4.0, "all methods": {"on_each_member's_sign": {"agree": 4, "disagree": 0}, "on_each_pair's_order": {"agree": 5, "disagree": 0, "too_close_to_tell": 1}}, "PBE0-D3(BJ) against ωB97M-V": {"on_each_member's_sign": {"agree": 4, "disagree": 0}, "on_each_pair's_order": {"agree": 5, "disagree": 0, "too_close_to_tell": 1}, "mean_difference": -7.37, "mean_absolute_difference_as_percent_of_the_mean_size": 3.0, "mean_absolute_difference_in_changes_between_members_as_percent_of_their_mean_size": 17.8}, "r²SCAN-D4 against ωB97M-V": {"on_each_member's_sign": {"agree": 4, "disagree": 0}, "on_each_pair's_order": {"agree": 5, "disagree": 0, "too_close_to_tell": 1}, "mean_difference": -23.8, "mean_absolute_difference_as_percent_of_the_mean_size": 9.5, "mean_absolute_difference_in_changes_between_members_as_percent_of_their_mean_size": 17.2}, "ωB97M(2) against ωB97M-V": {"on_each_member's_sign": {"agree": 4, "disagree": 0}, "on_each_pair's_order": {"agree": 5, "disagree": 0, "too_close_to_tell": 1}, "mean_difference": 0.75, "mean_absolute_difference_as_percent_of_the_mean_size": 0.3, "mean_absolute_difference_in_changes_between_members_as_percent_of_their_mean_size": 9.4}, "CCSD(T) against ωB97M-V": {"on_each_member's_sign": {"agree": 4, "disagree": 0}, "on_each_pair's_order": {"agree": 5, "disagree": 0, "too_close_to_tell": 1}, "mean_difference": 8.38, "mean_absolute_difference_as_percent_of_the_mean_size": 3.4, "mean_absolute_difference_in_changes_between_members_as_percent_of_their_mean_size": 13.1}}}]}